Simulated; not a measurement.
{"formula": "Ti4Ir7Si6", "space_group": "Im-3m", "property": "Bader charges", "method": {"name": "r²SCAN, with Bader's analysis of the density", "program": "our DFT code", "known_error": "In our tests on over 100 crystals, our DFT code's and VASP's mean charges of an element differed by 0.01 e in the median, and by about 0.3 e at most, in perchlorates, where our DFT code's match a calculation with all the electrons."}, "notes": ["Sites are numbered by element in the order of the structure's list, and are given only where an element's atoms differ by 0.05 e or more.", "A Bader charge is not an oxidation state: in a salt it's usually smaller, and in an alloy it also counts how the atoms share the space.", "Our own script averages the atoms' charges, and gives any maximum of the density on a bond between two like atoms of a non-metal or metalloid to those atoms.", "Electrons between the atoms, as in an electride, count as an atom's unless the density has a maximum there.", "The values leave out spin–orbit coupling."], "values": {"mean_charges_e": {"Ti": 1.6, "Ir": -1.54, "Si": 0.73}, "charges_of_unlike_sites_e": {"Ir1": -1.73, "Ir2": -1.51}, "mean_basin_volumes_Å3": {"Ti": 9.6, "Ir": 19.7, "Si": 11.4}}, "structure": {"cell": {"a": 7.882}, "sites": [["Ti", "8c", 0.25, 0.25, 0.25], ["Ir", "2a", 0, 0, 0], ["Ir", "12d", 0.25, 0, 0.5], ["Si", "12e", 0.3155, 0, 0]], "relaxed_in": "r²SCAN", "starting_structure": "a calculated one from the Alexandria database"}, "ground_state": {"method": "r²SCAN", "program": "our DFT code", "energy_above_hull_meV_per_atom": 39, "magnetic_order": "none"}, "run_times": {"this_property": ["Our DFT code, r²SCAN single point with Bader charges (17 atoms, 8×8×8 k-mesh): 1.8 min on 4 vCPUs (Intel Xeon)."]}}